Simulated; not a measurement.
{"formula": "LaScO3", "space_group": "Pnma", "property": "surface energy and band edges", "of": {"face": "(0 1 0)", "terminations": ["LaO, with O at 1.60 Å beneath it as cut", "O, with Sc at 0.42 Å beneath it as cut"]}, "method": {"name": "r²SCAN on a slab", "program": "dft"}, "notes": ["The cut breaks 18.2 La–O (2.42 to 2.89 Å) and 6.1 Sc–O (2.11 Å) bonds per nm², for the two new faces together.", "The slab's two sides differ, so its energy and stress are their means, and any pair of numbers is in the order of the terminations.", "The slab is bare and stoichiometric. A learned potential (PET-OMat) chose its cut.", "The remaining notes are on the crystal's structure and ground state.", "The gap in r²SCAN is typically 20 to 30% too narrow, by our tests."], "caution": "Some of these results are doubtful; see the notes after them.", "values": {"mean_surface_energy_J_per_m2": null, "ionisation_energy_eV": null, "electron_affinity_eV": null}, "structure": {"cell": {"a": 5.795, "b": 8.097, "c": 5.678}, "sites": [["La", "4c", 0.0439, 0.25, 0.4891], ["Sc", "4a", 0, 0, 0], ["O", "4c", 0.4678, 0.25, 0.5979], ["O", "8d", 0.2041, 0.5521, 0.7042]], "relaxed_in": "r²SCAN", "starting_structure": "a measured one from the Crystallography Open Database", "slab": {"atoms": 60, "thickness_A": 24.3, "surface_cell": {"a": 5.68, "b": 5.8, "gamma": 90.0}}}, "ground_state": {"method": "r²SCAN", "program": "dft", "energy_above_hull_meV_per_atom": 0, "magnetic_order": "none"}, "notes_on_the_results": {"notes": ["As cut, the slab has an electric field inside, from a polar cut or from charge that passes between its sides, and it wasn't relaxed. Another termination of this face needn't have one. Such a field tilts a slab's levels, and makes its energy depend on its thickness. So its figures are unreliable, and none is given as a value."], "on_the_method": {"known_error": "None applies, since it gives no value."}}, "run_times": {"this_property": ["The learned potential PET-OMat, first guess at the structure, which DFT may not use (20 atoms): 7 s on 4 vCPUs (AMD EPYC).", "The learned potential PET-OMat, screening and relaxations of candidate slabs, 4 runs (at most 128 atoms): from 60 s (1 face) to 8.3 min (13 faces) on 16 vCPUs (AMD EPYC), summing to 12 min.", "r²SCAN relaxation in a fixed cell, 6 runs (cell with vacuum): from 55 s (40 atoms, 6 k-points, 6 steps) to 4.3 min (40 atoms, 9 k-points, 9 steps) on 16 vCPUs, summing to 14 min.", "r²SCAN single point, 8 runs: from 7 s (20 atoms, 60 k-points) to 52 s (40 atoms, 12 k-points, cell with vacuum) on 4 vCPUs (AMD EPYC), summing to 3.9 min.", "r²SCAN single point, 7 runs: from 21 s (20 atoms, 900 k-points) to 10 min (60 atoms, 100 k-points, cell with vacuum) on 16 vCPUs, summing to 15 min.", "r²SCAN single point with band energies, 3 runs (60 atoms, cell with vacuum): from 2.1 min (16 k-points, bands at 28 k-points) to 4.2 min (12 k-points, bands at 22 k-points) on 16 vCPUs, summing to 10 min.", "r²SCAN single point with band energies, 2 runs (20 atoms, bands at 1 k-point): 6 s (24 k-points) and 6 s (36 k-points) on 4 vCPUs (AMD EPYC).", "HSE06 single point with band energies (20 atoms, 24 k-points, bands at 4 k-points): 1.7 min on 16 vCPUs (Intel Xeon).", "HSE06 single point, 3 runs (40 atoms, cell with vacuum): from 6.4 min (6 k-points) to 24 min (9 k-points) on 16 vCPUs, summing to 41 min.", "Together these used 26 vCPU-hours.", "These runs were for 4 cuts of its faces together."]}}